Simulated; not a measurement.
{"fragment": "SiH3SiH2SiH2", "formula": "Si3H7", "covered_by": "Cl*, 10 in the cell, or 8.7 a nm²", "face": "NiSi₂(111)", "about": "Part of a network of reactions for the thermal atomic layer deposition of NiSi2 on itself. The slab was cut from the crystal at rev-vdW-DF2's lattice (a = 5.437 Å), and is 10.9 Å thick, with its lowest 50% of atoms held and Si outermost. In rev-vdW-DF2 it had the lowest surface energy of 18 endings of 9 low-index faces that aren't polar, each in its smallest cell, at chemical potentials midway between those of the film's equilibria with its two neighbouring solids. In rev-vdW-DF2's tests of this slab with Cl, CO and an adatom, a finer k-mesh than the energies' moved an energy of adsorption by up to 0.02 eV (2.5%), a wider cell (where the site was the same) by 0.009 eV (1.1%), and more held layers by 0.01 eV (1.2%), where the percentages are of those energies' mean size.", "method": "Plane-wave PAW DFT in our DFT code. rev-vdW-DF2 made the structures and vibrations, from starts that learned potentials proposed, and r²SCAN+rVV10, optB88-vdW and RPBE are single points on those structures. optB88-vdW is close kin to rev-vdW-DF2, so their agreement shows little. RPBE has no dispersion, so it binds large fragments too weakly, to the slab and to each other. A star marks what is adsorbed. Energies are electronic, with no zero-point energy unless they say so. PET-MAD ran with D3 dispersion. The slab is Ni36Si72, with its lowest 54 atoms held, in a cell of 1.15 nm² by 30 Å, with a dipole correction. Its k-mesh is 2×2 shifted for structures and 3×3 shifted for energies, which are extrapolated from a Gaussian smearing of 0.2 eV. Each energy had a search for lower electronic states. rev-vdW-DF2's also tested for a magnet, and the other methods have spin only where it found one. In a bond or a structure the slab's atoms are marked (s) and the layer's (l), and z is from the slab's highest atom under the layer alone. Atoms count as bonded within 1.22 times the sum of their covalent radii plus 0.1 Å, and hollows of different stacking aren't told apart. Wavenumbers are with the slab held still, so by the reduced mass the stretch of a bond to one of its atoms is too low, by up to about half where that atom is much the lighter. The layer is held still too, so the stretch of a heavy atom's bond to one of its light atoms can be several times too low. The layer's copies are spectators, and whatever the equation names is added to them. Every structure has that same count, which stay whole on the slab but are arranged anew, and its energy is taken against the layer alone, as its own search arranged it, which needn't be the lowest way. What is added can squeeze the spectators into the rest of a small cell, which can cost more than on a wide face at this coverage. Only a metal atom that is added, bare or in a complex, may bond to spectators, and not if one of its ligands is their like. Any other bond to one counts as another species, and so as another step. Whether such a layer would form, or last at a process's temperature, isn't tested here.", "the_layer_alone_in_rev-vdW-DF2": {"copies_by_their_bonds": {"Cl to 1 Si": 9, "Cl to 1 Ni and 1 Si": 1}, "it_rebuilds_the_face": "It moves atoms of the slab by up to about 1.0 Å."}, "known_errors": ["Against 9 binding energies of H, O and small molecules on Ru, Rh and Ir, derived from measurements, the mean absolute error was 0.33 eV (29% of the mean size) in rev-vdW-DF2, 0.49 (43%) in r²SCAN+rVV10, 0.33 (29%) in optB88-vdW and 0.29 (25%) in RPBE. In rev-vdW-DF2, all of them were too strong. RPBE's error is mostly that of NH₃ and two alkanes, which it binds too weakly or not at all. In rev-vdW-DF2, 7 differences between them of over 0.2 eV (0.61 on average) were 25% off, and 100% had the right sign. So rev-vdW-DF2 missed our pass mark (0.2 eV and 25%, with differences under 50% off and 85% right in sign). Trends between faces are barely tested. No measured case had a halogen, a precursor or a large ligand, or was on Mo or a compound.", "That check is of clean faces. Among spectators only two values were checked, water's binding among O on Ru and CO's barrier to burning among O on Rh (with 0.44 of a layer, against the measured 0.5), and the mean absolute error was 0.18 eV (20% of the mean size) in rev-vdW-DF2, 0.33 (37%) in r²SCAN+rVV10, 0.18 (21%) in optB88-vdW and 0.27 (30%) in RPBE. These are too few for a pass.", "A lower arrangement may exist. A fragment that is no step's reactant has seldom had such a start.", "Of 161 random states and tops on covered faces, a search twice as long from another seed found one lower by over 0.1 eV for 29 (18%), by 1.12 eV at most, and only a higher one for 25. It found one for 1 of the 2 that had none.", "In 14 random cases with no spin in the narrower cells, VASP's r²SCAN+rVV10 gave the saddles' heights over their two ends within 0.008 eV of this program's on average (1.0% of their mean size), and 0.04 eV at worst."], "search": "The learned potential PET-MAD relaxed 121 starts, and then 64 changes to the lowest. Some were set aside, as a spectator rose out of contact with the slab (22 starts); it bonded to a spectator (5 starts); one of the slab's atoms left its site (2 starts); it broke up (1 start). Another learned potential relaxed the lowest again. DFT relaxed 4 of the proposed structures.", "reaction": "3 SiH4(g) → SiH3SiH2SiH2* + 2.5 H2(g)", "its_energy_eV": {"covered": {"rev-vdW-DF2": 0.58, "r²SCAN+rVV10": 0.67, "optB88-vdW": 0.54, "RPBE": 2.07, "range": "1.53 eV, 159% of their mean size (0.13 eV without RPBE)", "signs": "agree"}, "clean": {"rev-vdW-DF2": -0.8, "r²SCAN+rVV10": -0.85, "optB88-vdW": -0.84, "RPBE": 0.06}}, "rise_from_the_clean_face_eV": {"rev-vdW-DF2": 1.39, "r²SCAN+rVV10": 1.52, "optB88-vdW": 1.38, "RPBE": 2.01, "range": "0.63 eV, 40% of their mean size (0.14 eV without RPBE)", "signs": "agree"}, "in_rev-vdW-DF2": {"bonded": "Si to 1 Si", "bonded_on_the_clean_face": "Si to 1 Si", "bonds_to_the_slab_Å": {"Si1–Si(s)": [2.39]}, "own_bonds_Å": {"Si1–H2": 1.49, "Si1–H3": 1.49, "Si1–Si4": 2.34, "Si4–H5": 1.49, "Si4–H6": 1.49, "Si4–Si7": 2.35, "Si7–H8": 1.49, "Si7–H9": 1.49, "Si7–H10": 1.49}, "bader_charge_e": 0.27, "bader_charges_e": {"Si1": 1.37, "Si4": 1.37, "Si7": 1.94}, "work_function_eV": {"the_layer_alone": 5.73, "with_it": 5.41}, "wavenumbers_cm-1": "32 48 79 84 99 113 139 243 324 376 407 421 484 491 630 636 686 709 842 867 888 913 916 2143 2148 2155 2157 2159 2177 2190", "to_the_nearest_spectators_Å": ["H2–Cl(l) 2.59", "H3–Cl(l) 2.75", "H6–Cl(l) 2.94"], "structure_Å": "Si1 0.00 0.00 1.80; H2 0.53 1.38 1.98; H3 -1.46 0.03 2.10; Si4 1.01 -1.26 3.50; H5 0.27 -2.52 3.77; H6 2.46 -1.54 3.29; Si7 0.77 0.26 5.27; H8 -0.66 0.71 5.38; H9 1.18 -0.35 6.57; H10 1.62 1.46 5.01; Si(s) 0.12 -0.19 -0.58; Cl(l) 1.80 3.56 1.39; Cl(l) -4.05 -0.61 1.44; Cl(l) 3.80 -1.50 0.67"}, "doubts": ["Some of these results are doubtful; see the notes after them."], "notes_on_the_results": {"doubts": ["SiH3SiH2SiH2*, with the layer, moves an atom of the slab by about 1.09 Å, so it doesn't simply lie on the face as that was cut.", "In rev-vdW-DF2 1 of 6 starts of SiH3SiH2SiH2* on the clean face didn't stay as they were. The lowest of those became SiH2SiH2* + SiH3*, 0.05 eV above the given state, which may be short-lived."]}, "run_times": ["a search for a fragment's layers with the learned potential PET-MAD (126 atoms): 3,204 s on 16 vCPUs (AMD EPYC).", "anneals by molecular dynamics, and relaxations with a learned potential, and not DFT (118 atoms): 46 s on one shared H100.", "relaxations with a learned potential, and not DFT, 2 runs (118 to 128 atoms): 1 s each on one shared H100.", "rev-vdW-DF2 relaxation of a slab in our DFT code, 7 runs (118 to 128 atoms): 73 to 559 s each on 16 vCPUs (AMD EPYC, Intel Xeon).", "rev-vdW-DF2 single point on a slab in our DFT code, with a search for lower electronic states, 4 runs (118 to 128 atoms): 28 to 426 s each on 16 vCPUs (AMD EPYC).", "a search for a fragment's poses with the learned potential PET-MAD (118 atoms): 439 s on 16 vCPUs (AMD EPYC).", "a search for a fragment's poses among spectators with the learned potential PET-MAD (128 atoms): 915 s on 16 vCPUs (AMD EPYC).", "r²SCAN+rVV10 single point on a slab in our DFT code, with a search for lower electronic states, 2 runs (118 to 128 atoms): 213 to 239 s each on 16 vCPUs (AMD EPYC).", "optB88-vdW single point on a slab in our DFT code, with a search for lower electronic states, 2 runs (118 to 128 atoms): 57 to 100 s each on 16 vCPUs (AMD EPYC, Intel Xeon).", "RPBE single point on a slab in our DFT code, with a search for lower electronic states, 2 runs (118 to 128 atoms): 67 to 74 s each on 16 vCPUs (AMD EPYC, Intel Xeon).", "rev-vdW-DF2 force constants of an adsorbate by finite differences in our DFT code, 2 runs (128 atoms): 545 to 1,066 s each on 16 vCPUs (AMD EPYC, Intel Xeon)."]}